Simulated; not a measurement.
{"material": "Im-3m Fe(110) on Fm-3m La(111)", "family": "joints between two conductors", "design": {"substrate": "La Fm-3m", "film": "Fe", "fit": 1}, "method": "One abrupt interface between two stoichiometric slabs in vacuum, at 0 K, with the film strained to the substrate. Indices are on the axes of each space group's standard setting. Each crystal was relaxed beforehand in r²SCAN+rVV10 in VASP. The learned potential PET-MAD ranked its faces and endings, and with D3 chose the arrangement, and but for magnetic metals and some other magnets set the film's thinning and inner displacements and each slab's far face, which DFT holds as they are. r²SCAN+rVV10 in our DFT code (PAW, 480 eV, dipole correction) relaxed up to 6 Å on each side of the interface, and the same atoms of each slab alone, for up to three pairs of endings. The values are those of the pair with the highest work of separation less the cost of its two cuts, which is the potential's less what the bare slabs gain in DFT.", "check_against_measurements": {"summary": "The works were compared with published values for 30 pairs. The 6 pairs of solid elements, whose values rest on estimated surface energies, were 0.27 J/m² off (root mean square), but the 24 of a metal on a carbide, nitride or boride, mostly measured as liquid drops and then raised by 28% (the median by which the solid metals' calculated surface energies exceed their liquids' measured surface tensions), were 1.3 J/m² too high on average, and their differences hardly beat predicting none (1.15 against 1.26 J/m²). The work functions of 41 faces, nearly all of elements, were 0.31 eV off, and 0.11 eV too low on average. Works between other compounds, and the distance, are unchecked. About a fifth of the library was added after this comparison: most of its magnets, ordered alloys and semimetals, every crystal of over 24 atoms, and those with Pr, Nd or a noble gas.", "properties": {"work of separation": {"bar": "missed, with an error in a change of 1.18 J/m², against a bar of 0.45 and 1.44 for predicting no change", "least_change_taken_as_resolved": "1.45 J/m²"}, "contact potential": {"bar": "missed, with an error in a change of 0.41 eV, against a bar of 0.30 and 0.82 for predicting no change", "least_change_taken_as_resolved": "0.45 eV"}}}, "warnings": ["Nothing tests how far the two crystals would react in time, or whether this interface could be grown. Other faces, endings or oxygen contents can give very different values."], "caution": "Some of these results are doubtful; see the notes after them.", "substrate": {"formula": "La", "space_group": "Fm-3m", "lattice_lengths_A": [5.255, 5.255, 5.255], "face": "(111)", "cells_in_the_ending": 1, "outer_planes_before_relaxing": "La, La at 3.0 Å", "bare_work_function_eV": 3.39}, "film": {"formula": "Fe", "space_group": "Im-3m", "lattice_lengths_A": [2.855, 2.855, 2.855], "face": "(110)", "cells_in_the_ending": 1, "outer_planes_before_relaxing": "Fe, Fe at 2.0 Å", "note": "The lattice lengths are the unstrained crystal's, and the bare levels the strained film's.", "bare_work_function_eV": 4.84}, "fit": "8 cells of Fe(110) on 4 of La(111), with [3-31] along [1-21], in 47.8 Å² and 64 atoms; the film is strained by +4.7% and −0.9% in the plane and −2.1% along its normal", "values": {"work_of_separation_J_per_m2": 3.17, "shortest_distance_across_A": 2.73, "contact_potential_eV": 1.45}, "standard_errors": {}, "definitions": {"work_of_separation_J_per_m2": "The energy to part the interface into two relaxed slabs, with the film still strained.", "shortest_distance_across_A": "The shortest distance between an atom of the substrate and one of the film.", "contact_potential_eV": "The film's work function less the substrate's, on the bare faces that join."}, "search": ["the learned potential PET-MAD, with D3's dispersion, relaxed 32 placings, and has a work of separation of 3.52 J/m² for this one", "the potential has no spin, and was given Cr in place of Fe", "in the search, ferromagnetic Fe kept its bulk's structure throughout"], "other_endings": [], "bonding": "shortest distance across 2.73 Å (Fe–La, the film's atom first); contacts within 1.17 times their covalent radii and 0.7 Å of both atoms' shortest: Fe–La 25.1 per nm² at 2.73–3.40 Å", "structure": {"cell_A": [[0.0, 6.436, 0.0], [-7.431, 0.0, 0.0], [0.0, 0.0, 34.56]], "symbols": "La La La La La La La La La La La La La La La La Fe Fe Fe Fe Fe Fe Fe Fe Fe Fe Fe Fe Fe Fe Fe Fe Fe Fe Fe Fe Fe Fe Fe Fe Fe Fe Fe Fe Fe Fe Fe Fe Fe Fe Fe Fe Fe Fe Fe Fe Fe Fe Fe Fe Fe Fe Fe Fe", "substrate_atoms": 16, "positions_from_the_learned_potential_A": [[-3.71, 6.43, 6.75], [-1.85, 1.06, 9.54], [-2.04, 3.28, 12.48], [-2.77, 1.71, 15.46], [-5.57, 3.21, 6.75], [-3.71, 4.28, 9.54], [-3.88, 0.07, 12.49], [-4.71, 4.69, 15.45], [-7.43, 6.43, 6.75], [-5.57, 1.06, 9.54], [-5.71, 3.31, 12.42], [-6.47, 1.56, 15.52], [-1.85, 3.21, 6.75], [-7.42, 4.28, 9.54], [-0.16, 0.09, 12.47], [-1.0, 4.92, 15.53], [-6.08, 2.79, 27.81], [-4.68, 2.39, 25.84], [-6.08, 2.79, 23.86], [-4.68, 2.39, 21.88], [-6.08, 2.79, 19.91], [-4.68, 2.39, 17.93], [-7.01, 5.21, 27.81], [-5.61, 4.8, 25.84], [-7.01, 5.21, 23.86], [-5.61, 4.8, 21.88], [-7.01, 5.21, 19.91], [-5.61, 4.8, 17.93], [-0.5, 1.18, 27.81], [-6.54, 0.78, 25.84], [-0.5, 1.18, 23.86], [-6.54, 0.78, 21.88], [-0.5, 1.18, 19.91], [-6.54, 0.78, 17.93], [-1.43, 3.6, 27.81], [-0.04, 3.2, 25.84], [-1.43, 3.6, 23.86], [-0.04, 3.2, 21.88], [-1.43, 3.6, 19.91], [-0.04, 3.2, 17.93], [-2.36, 6.01, 27.81], [-0.97, 5.61, 25.84], [-2.36, 6.01, 23.86], [-0.97, 5.61, 21.88], [-2.36, 6.01, 19.91], [-0.97, 5.61, 17.93], [-3.29, 1.99, 27.81], [-1.9, 1.59, 25.84], [-3.29, 1.99, 23.86], [-1.9, 1.59, 21.88], [-3.29, 1.99, 19.91], [-1.9, 1.59, 17.93], [-4.22, 4.4, 27.81], [-2.83, 4.0, 25.84], [-4.22, 4.4, 23.86], [-2.83, 4.0, 21.88], [-4.22, 4.4, 19.91], [-2.83, 4.0, 17.93], [-5.15, 0.38, 27.81], [-3.75, 6.41, 25.84], [-5.15, 0.38, 23.86], [-3.75, 6.41, 21.88], [-5.15, 0.38, 19.91], [-3.75, 6.41, 17.93]], "relaxed_positions_A": [[-3.71, 6.43, 6.75], [-1.85, 1.06, 9.54], [-1.86, 3.35, 12.66], [-3.72, 2.3, 15.66], [-5.57, 3.21, 6.75], [-3.71, 4.28, 9.54], [-3.71, 0.13, 12.69], [-5.66, 5.48, 15.72], [-7.43, 6.43, 6.75], [-5.57, 1.06, 9.54], [-5.57, 3.36, 12.66], [-7.44, 2.3, 15.72], [-1.85, 3.21, 6.75], [-7.42, 4.28, 9.54], [0.0, 0.14, 12.7], [-1.91, 5.52, 15.72], [-6.7, 3.29, 28.2], [-5.31, 2.88, 26.23], [-6.7, 3.29, 24.25], [-5.3, 2.88, 22.26], [-6.7, 3.29, 20.26], [-5.31, 2.88, 18.25], [-7.63, 5.7, 28.2], [-6.24, 5.3, 26.23], [-7.63, 5.7, 24.25], [-6.23, 5.29, 22.27], [-7.63, 5.7, 20.29], [-6.26, 5.28, 18.37], [-1.13, 1.68, 28.2], [-7.17, 1.28, 26.23], [-1.13, 1.68, 24.25], [-7.16, 1.28, 22.27], [-1.13, 1.69, 20.28], [-7.12, 1.26, 18.34], [-2.06, 4.09, 28.2], [-0.66, 3.69, 26.23], [-2.06, 4.09, 24.25], [-0.66, 3.69, 22.26], [-2.06, 4.1, 20.26], [-0.68, 3.71, 18.29], [-2.99, 6.5, 28.2], [-1.59, 6.1, 26.23], [-2.99, 6.5, 24.25], [-1.6, 6.11, 22.27], [-2.99, 6.51, 20.28], [-1.59, 6.16, 18.37], [-3.92, 2.48, 28.2], [-2.52, 2.08, 26.23], [-3.92, 2.48, 24.25], [-2.53, 2.09, 22.26], [-3.92, 2.49, 20.25], [-2.5, 2.09, 18.3], [-4.84, 4.9, 28.2], [-3.45, 4.49, 26.23], [-4.84, 4.9, 24.25], [-3.45, 4.49, 22.26], [-4.83, 4.89, 20.26], [-3.44, 4.51, 18.24], [-5.77, 0.87, 28.2], [-4.38, 6.91, 26.23], [-5.77, 0.87, 24.25], [-4.38, 6.91, 22.27], [-5.76, 0.88, 20.28], [-4.38, 6.91, 18.25]], "largest_force_eV_per_A": 0.087}, "notes_on_the_results": {"warnings": ["The joined cell has rearranged, moving an atom of La in La by 2.3 Å, and another search could end elsewhere.", "Alone, the slab of La has rearranged, moving an atom of La by 2.1 Å, much as in the joined cell. Its bare levels are that slab's, and the work is measured against it.", "Relaxation hadn't settled in the joined cell (0.09 eV/Å)."]}, "run_times": ["structure search with the learned potential PET-MAD and D3 (64 atoms): 82 s on 16 vCPUs (AMD EPYC).", "r²SCAN+rVV10 relaxation of a slab in our DFT code, 4 runs (48 to 64 atoms): 120 to 3,848 s each on 16 vCPUs (AMD EPYC).", "r²SCAN+rVV10 single point of a slab in our DFT code, 2 runs (48 to 64 atoms): 131 to 605 s each on 16 vCPUs (AMD EPYC).", "r²SCAN+rVV10 relaxation of a slab in our DFT code (16 atoms): 236 s on 16 vCPUs (AMD EPYC).", "r²SCAN+rVV10 single point of a slab in our DFT code (16 atoms): 62 s on 16 vCPUs (AMD EPYC)."]}